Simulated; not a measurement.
{"formula": "La7Ag3", "space_group": "P6_3mc", "property": "relaxed structure and formation energy", "method": {"name": "r²SCAN", "program": "dft", "known_error": "On alloys and other crystals with few anions or none in our tests, it missed measured formation enthalpies by 0.05 eV per atom and volumes by 1.5% on average. Its competing phases and elements may have used any of our builds. Put on one zero, their energies agreed within 0.13 meV per atom in nine of ten, but about one magnetic run in fifty ended in another state."}, "notes": ["The hull is built from a list of measured and predicted phases of these elements, in the same method. Most of those were relaxed by a learned potential and then loosely by DFT, which in a few left the potential's cell as it was.", "In our tests the cohesive energies of 22 transition metals missed by 0.4 eV per atom on average, and a compound carries its elements' errors in proportion.", "The states at the Fermi level are averaged over about 0.1 eV.", "A label such as La1 counts that element's sites, in the structure's order.", "The formation energy is relative to double hcp La and fcc Ag.", "Our list of phases has no other structure of this formula, so none was compared.", "r²SCAN can give a metal moments that are too large, or that the real one lacks, and can choose the wrong order."], "structure": {"cell": {"a": 10.624, "c": 6.737}, "sites": [["La", "2b", "1/3", "2/3", 0], ["La", "6c", 0.126, 0.874, 0.1569], ["La", "6c", 0.4617, 0.5383, 0.4327], ["Ag", "6c", 0.1935, 0.8065, 0.7179]], "relaxed_in": "r²SCAN", "before_relaxation": {"source": "a calculated one from the Alexandria database", "space_group": "P6_3mc", "cell": {"a": 10.625, "c": 6.665}, "sites": [["La", "2b", "1/3", "2/3", 0], ["La", "6c", 0.1262, 0.8738, 0.1603], ["La", "6c", 0.4647, 0.5353, 0.433], ["Ag", "6c", 0.1937, 0.8063, 0.7186]]}}, "values": {"formation_energy_eV_per_atom": -0.157, "energy_above_hull_meV_per_atom": 6, "cohesive_energy_eV_per_atom": 3.77, "band_gap_eV": 0.0, "states_at_fermi_level_per_eV_per_atom": 0.79, "unenhanced_sommerfeld_coefficient_mJ_per_K2_per_mol_of_atoms": 1.86, "density_g_per_cm3": 6.54, "volume_Å3_per_atom": 32.92, "magnetic_order": "antiferromagnetic", "kind_of_order_is_decided_in_this_method": true, "net_moment_μB_per_formula_unit": 0.0, "dimensions_of_bonding": 3, "is_polar": true, "nearest_neighbours_Å": {"La–Ag": 3.13}, "neighbours": {"La1": "3 Ag at 3.20 Å and 9 La (3 at 3.75, 3 at 3.80 and 3 at 3.96 Å)", "La2": "4 Ag (2 at 3.16, 1 at 3.21 and 1 at 3.98 Å) and 11 La at 3.82 to 4.09 Å", "La3": "4 Ag (2 at 3.13 and 2 at 3.64 Å, the nearest two 91° apart) and 6 La at 3.65 to 3.82 Å", "Ag": "9 La (6 at 3.13 to 3.21 and 3 at 3.64 to 3.98 Å)"}, "lowest_mixture_of_other_formulas": [{"formula": "La2Ag", "space_group": "Pnma", "share_of_atoms": 0.9, "formation_energy_eV_per_atom": -0.181, "structure_is_by_analogy": true}, {"formula": "La", "share_of_atoms": 0.1}], "energy_above_that_mixture_meV_per_atom": 6}, "notes_on_the_results": {"notes": ["DFT reaches this structure both by itself and after a learned potential has taken the relaxation's first steps. No distortion of lower symmetry was looked for, except any that an order of spins or orbitals brings, so the crystal may be unstable against one.", "The relaxed crystal is itself among the listed phases, one from Alexandria."]}, "run_times": {"relaxation_and_ground_state": ["The learned potential PET-MAD, first guess at the structure, which DFT may not use (20 atoms): 16 s on 4 vCPUs (AMD EPYC).", "r²SCAN single point, 3 runs (20 atoms): from 50 s (96 k-points, light settings) to 5.0 min (36 k-points, spin-polarised) on 4 vCPUs (Intel Xeon), summing to 10 min.", "r²SCAN single point, 9 runs (spin-polarised): from 1.7 min (20 atoms, 96 k-points, light settings) to 11 min (40 atoms, 36 k-points, light settings) on 16 vCPUs, summing to 40 min.", "r²SCAN relaxation, 3 runs (20 atoms, spin-polarised): from 2.0 min (36 k-points, 5 steps) to 5.6 min (96 k-points, 7 steps) on 16 vCPUs (Intel Xeon), summing to 12 min.", "r²SCAN single point with band energies (20 atoms, 200 k-points, bands at 90 k-points, spin-polarised): 7.4 min on 16 vCPUs (Intel Xeon).", "Together these used 17 vCPU-hours."]}}